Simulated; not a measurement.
{"formula": "YPdAl4", "space_group": "Cmcm", "property": "orbital make-up of the electronic states", "method": {"name": "r²SCAN, with Löwdin's projections of the states", "program": "our DFT code", "known_error": "In our tests on 61 crystals, our DFT code and VASP agreed within 0.05 eV on a centre and 1 point on a share nine times in ten, but another choice of orbitals often changes a share by 10 to 60% of itself, and typically moves a centre by 0.1 eV, or by 0.3 for an early metal's d and 0.7 for a metal's p."}, "notes": ["Our DFT code projects the states on free atoms' orbitals, made orthogonal by Löwdin's method, and our own script averages over energy, so counts and shares are approximate.", "A shell's centre is the mean energy of the middle 80% of its filled states, over all its element's atoms, and its marks are the means around their 10% and 90% points. Its count includes its share of the bonds, so a formally empty shell has one too.", "Energies are from the Fermi level, and states are counted down to −12 eV, or −17 for Y 4d and Al 3p. A shell may have gaps between its marks, so its centre is a mean and needn't be a level. Weight in a distant band can pull a mark far out, and the centre too.", "Densities of states are of both spins, and are converged to about 5%, except beside narrow peaks and in dips. Those at the Fermi level are averaged over about 0.1 eV, so beside a steep edge they take in its tail.", "The rest of the states lies in shells that aren't named, such as most elements' outer s, or in no orbital, as between the atoms. Most metals' empty p shells aren't projected on, so their neighbours' counts and shares take in part of that weight.", "The d shell of Y is wide enough to take in part of the neighbours' states, so its weight in the filled states and at the Fermi level can be too high."], "structure": {"cell": {"a": 4.164, "b": 15.588, "c": 6.742}, "sites": [["Y", "4c", 0, 0.3824, 0.25], ["Pd", "4c", 0, 0.7266, 0.25], ["Al", "4a", 0, 0, 0], ["Al", "4c", 0, 0.5712, 0.25], ["Al", "8f", 0, 0.1819, 0.053]], "relaxed_in": "r²SCAN", "starting_structure": "a calculated one from the Alexandria database"}, "values": {"filled_shells": {"Y 4d": {"electrons_per_atom": 2.3, "centre_eV": -2.42, "lower_mark_eV": -6.1, "upper_mark_eV": -0.5}, "Pd 4d": {"electrons_per_atom": 9.3, "centre_eV": -4.61, "lower_mark_eV": -5.9, "upper_mark_eV": -2.9}, "Al 3p": {"electrons_per_atom": 2.1, "centre_eV": -3.44, "lower_mark_eV": -7.4, "upper_mark_eV": -0.8}}, "states_at_the_fermi_level_per_eV_per_atom": 0.31, "mean_states_per_eV_per_atom_in_ranges_from_the_fermi_level": {"−1.5 to 0 eV": 0.38, "−0.3 to 0 eV": 0.33, "0 to 0.3 eV": 0.26, "0 to 1.5 eV": 0.34}, "shares_at_the_fermi_level_percent": {"Al 3p": 48, "Y 4d": 30, "Pd 4d": 7, "the rest": 16}, "states_at_the_fermi_level_per_eV_per_atom_of_its_element": {"Y 4d": 0.56, "Pd 4d": 0.12, "Al 3p": 0.22}}, "ground_state": {"method": "r²SCAN", "program": "our DFT code", "energy_above_hull_meV_per_atom": 42, "magnetic_order": "none"}, "notes_on_the_results": {"notes": ["Within 1.5 eV of the Fermi level the density of states, per eV and atom and averaged over about 0.1 eV, is highest (0.59) at the lower end of that range. Within 1.5 eV of the Fermi level it is lowest (0.22) at +0.35 eV."]}, "run_times": {"this_property": ["Our DFT code, r²SCAN single point with density of states (12 atoms, 486 k-points, 2,560-point k-mesh for the density of states): 34 s on 16 vCPUs (AMD EPYC)."]}}